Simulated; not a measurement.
{"formula": "AlN", "space_group": "P6_3mc", "property": "relaxed structure and ground state", "method": {"name": "r²SCAN+D4", "program": "dft", "in_general": "The crystal is relaxed with density functional theory in a plane-wave PAW code, using r²SCAN+D4, with spin. That is r²SCAN, a meta-GGA functional, with the D4 correction for dispersion forces. DFT starts from a learned potential's guess (PET-MAD or PET-OMat) where that lies near the starting structure, and from the starting structure too where the guess goes far. A few collinear magnetic orders are tried wherever a moment survives, and the relaxation keeps the starting symmetry unless such an order lowers it. All this is at 0 K, for perfectly ordered crystals, without zero-point energy, spin–orbit coupling or a Hubbard U. D4 adds an attraction between pairs of atoms, whose strength goes by their elements, their numbers of neighbours and their estimated charges, and a term for triples. For many elements the pairs' strength can change abruptly with the number of neighbours, which put steps of up to 40 meV per atom in the energies of their measured crystals as we scaled the cells. Such steps turned up with Be, Na, Mg, K, Ca, Cr, Mn, Fe, Co, Ni, Rb, Sr, Tc, Ru, Pd, In, Sn, Cs, Ba, Eu, Re, Os, Tl and Pb, though seldom with some of them. Smaller ones, of up to about 7 meV per atom, also turned up with some of the other elements, most often Mo and W."}, "values": {"volume_Å3_per_atom": 10.32, "density_g_per_cm3": 3.3, "formation_energy_eV_per_atom": -1.685, "band_gap_eV": 4.95, "least_direct_gap_eV": 4.95, "magnetic_order": "none"}, "structure": {"cell": {"a": 3.099, "c": 4.963}, "sites": [["Al", "2b", "1/3", "2/3", 0], ["N", "2b", "1/3", "2/3", 0.3818]], "relaxed_in": "r²SCAN+D4", "starting_structure": "a measured one from the Crystallography Open Database", "before_relaxation": {"space_group": "P6_3mc", "cell": {"a": 3.111, "c": 4.978}, "sites": [["Al", "2b", "1/3", "2/3", 0], ["N", "2b", "1/3", "2/3", 0.385]]}}, "measured": ["Measured at an unlisted temperature: a = 3.111 Å and c = 4.978 Å (Wyckoff, Crystal Structures, volume 1, 1963; COD 9008860). The relaxed volume is 1.1% smaller. In the measured cell, the relaxed fractional coordinates put every atom within 0.01 Å of its measured place."], "notes_on_the_results": {"notes": ["Relaxed AlN: space group P6_3mc, 4 atoms in the primitive cell, 10.32 Å³ per atom, 3.30 g/cm³", "Neighbours: Al has 4 N (3 at 1.88 and 1 at 1.89 Å) [AlN₄ tetrahedron]. N has 4 Al (3 at 1.88 and 1 at 1.89 Å). The shortest Al–Al distance is 3.06 Å.", "Formation energy: −1.685 eV per atom, from fcc Al (space group Fm-3m) and N₂ molecules.", "Magnetism: no moments survive from a start with parallel spins.", "Band gap (r²SCAN+D4): 4.95 eV, direct, at Γ."]}, "run_times": {"this_calculation": ["r²SCAN+D4 single point, 2 runs (4 atoms): 2 s (1,152 k-points) and 4 s (320 k-points, spin-polarised) on 4 vCPUs (Intel Xeon).", "r²SCAN+D4 relaxation (4 atoms, 320 k-points, 4 steps): 5 s on 4 vCPUs (Intel Xeon).", "r²SCAN+D4 single point with band energies, 2 runs (4 atoms, 320 k-points): 4 s (bands at 129 k-points) and 6 s (bands at 3 k-points) on 4 vCPUs (Intel Xeon).", "Together these used 84 vCPU-seconds."]}}